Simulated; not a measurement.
{"formula": "SrTe2F10", "space_group": "C2/c", "property": "point defect", "of": {"defect": "F vacancy", "site": ["F", "8f", 0.0587, 0.251, 0.5502]}, "method": {"name": "DD-RSH-CAM supercell at one k-point, with the atoms held where r²SCAN+rVV10 left them after a search in PBEsol, and corrected for its size", "program": "VASP 6.6.1, with our DFT code for the band gap and the permittivities, and pydefect 0.10.1 for the correction", "known_error": "Seven anion vacancies' levels were 0.2 eV from measured ones on average."}, "notes": ["In our tests on seven alkali halides, DD-RSH-CAM's gap was within 0.45 eV of the measured one in five, and 0.8 and 1.3 eV too wide in the two fluorides. So this gap may be too wide, and levels may lie nearer one edge or both than is given.", "The remaining notes are on the crystal's structure and ground state.", "The gap of a halide in r²SCAN+rVV10 is typically 25 to 35% too narrow, by our tests."], "caution": "Some of these results are doubtful; see the notes after them.", "values": {"host_band_gap_eV": 9.06, "stable_charges": null, "transition_levels": [{"charges": "+1/-1", "above_valence_band_eV": null, "below_conduction_band_eV": null}]}, "structure": {"cell": {"a": 16.938, "b": 4.642, "c": 9.758, "beta": 110.91}, "sites": [["Sr", "4e", 0, 0.0509, 0.25], ["Te", "8f", 0.1578, 0.4648, 0.5598], ["F", "8f", 0.0587, 0.251, 0.5502], ["F", "8f", 0.0692, 0.4181, 0.8636], ["F", "8f", 0.1055, 0.2657, 0.1567], ["F", "8f", 0.1653, 0.1006, 0.4532], ["F", "8f", 0.2019, 0.2629, 0.7459]], "relaxed_in": "r²SCAN+rVV10", "starting_structure": "a calculated one from the Open Quantum Materials Database"}, "ground_state": {"method": "r²SCAN+rVV10", "program": "our DFT code", "energy_above_hull_meV_per_atom": 0, "magnetic_order": "none"}, "notes_on_the_results": {"notes": ["Charges from +1 to −1 were calculated, in a supercell of 78 atoms whose images lie 9.8 Å apart. There, at one mean-value k-point, away from Γ, VASP relaxed seven defect structures with PBEsol, and then, with r²SCAN+rVV10, the best at each charge that the defect held. A relaxation stops, often at its first step in the second functional, once it is predicted to gain under 4 meV more in the first or 8 meV in the second, and that gain is counted. One that runs out of steps may have up to 50 meV left. The size correction (after Kumagai and Oba) uses a static permittivity of 7.6 to 13.2 by axis. Of three sites it is on the one that is lowest at a charge of +1, by 0.03 and 0.17 eV in PBEsol. Its other charges were started only there, and on another site its levels may differ. Of the five sites that F has, only three were calculated.", "VASP then ran DD-RSH-CAM on three of the defect's structures and on the perfect cell, with the atoms held. Those are the states that were stable in r²SCAN or might become so, and the hybrid hasn't tested any other charge. The valence-band top is the perfect cell's highest level, moved by r²SCAN's step from its k-point to the true top, and the gap of 9.1 eV is DD-RSH-CAM's by our DFT code. These values leave out spin–orbit coupling, which narrows the ground state's gap by 0.10 eV. DD-RSH-CAM's share of exact exchange falls from 100% at short range to 39% at long range, which is the inverse of the crystal's electronic permittivity, and is half way between at 0.3 Å.", "The study in r²SCAN has these doubts. At a charge of −1, but for the move of the conduction-band bottom to HSE06's, electrons are bound hardly more deeply than in the perfect crystal, if at all, and may lie on the host. So that charge isn't counted. Whether a charge more negative than +1 is stable isn't known, since that turns on an energy that this method can't give. The hybrid ran only on its structures, so a level beside a charge of −1 isn't settled here either.", "As the Fermi level rises through the gap, the defect's charge seems to go from +1 to −1. (+1/−1) isn't settled, and came out 5.57 eV above the valence-band top and 3.49 eV below the conduction-band bottom. It takes more than one electron at once (negative U), and there the charge 0 lies 0.18 eV higher.", "Counting from the valence-band top, the study from r²SCAN+rVV10's energies, in HSE06's gap of 6.6 eV, has (+1/−1) at 3.88 eV. That puts (+1/−1) 2.67 eV below HSE06's conduction-band bottom. Not all of that study's levels are settled.", "At a charge of +1, its nearest Te (at first 1.92 Å away) moves about 0.35 Å outwards. At a charge of −1, its nearest Te (at first 1.92 Å away) moves about 0.45 Å inwards.", "At a charge of −1, DD-RSH-CAM leaves a force of 2.0 eV/Å, net of any in the perfect cell, on an atom, so that state might gain up to some tenths of an eV by relaxing."]}, "run_times": {"this_property": ["Our DFT code, r²SCAN DFPT permittivity and Born charges with their ground state (26 atoms, 36 k-points, further k-points of its own for the field's response): 22 s on 16 vCPUs (AMD EPYC).", "Our DFT code, RPA@r²SCAN dielectric matrix at one q-point with its ground state (26 atoms, 3 k-points, 1,495 empty bands, 150 eV screening cutoff): 47 s on 16 vCPUs (AMD EPYC).", "Our DFT code, DD-RSH-CAM single point (26 atoms, 16 k-points): 64 s on 16 vCPUs (Intel Xeon).", "Our DFT code, DD-RSH-CAM's screened stand-in single point with band energies (26 atoms, 16 k-points, bands at 4 k-points): 3.3 min on 16 vCPUs (Intel Xeon).", "Our DFT code, r²SCAN single point (26 atoms, 36 k-points): 19 s on 4 vCPUs (AMD EPYC).", "Our DFT code, r²SCAN single point (26 atoms, 108 k-points): 11 s on 16 vCPUs (AMD EPYC).", "Our DFT code, r²SCAN single point with band energies, 3 runs (26 atoms, 36 k-points): from 8 s (bands at 15 k-points) to 17 s (bands at 33 k-points) on 16 vCPUs (AMD EPYC), summing to 38 s.", "Our DFT code, HSE06 single point with band energies (26 atoms, 16 k-points, bands at 4 k-points): 89 s on 16 vCPUs (AMD EPYC).", "Our DFT code, r²SCAN single point with band energies (26 atoms, 60 k-points, bands at 4 k-points): 8 s on 16 vCPUs (AMD EPYC).", "Our DFT code, r²SCAN DFPT Γ-point phonons, permittivity and Born charges with their ground state (26 atoms, 36 k-points, further k-points of its own for the field's response): 61 s on 16 vCPUs (AMD EPYC).", "pydefect, finite-size charge corrections, 8 runs: 2 to 3 s each on 4 vCPUs (AMD EPYC), summing to 19 s.", "Its runs, timed or not, include those on the perfect crystal, and the semilocal search for the defect's structures."]}}